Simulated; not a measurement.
{"formula": "Sr4CaYCu4Ga2O14", "space_group": "C2", "property": "relaxed structure and formation energy", "method": {"name": "r²SCAN", "program": "dft", "known_error": "On oxides and halides in our tests, it missed measured formation enthalpies by 0.07 eV per atom and volumes by 1% on average. Its competing phases and elements may have used any of our builds. Put on one zero, their energies agreed within 0.13 meV per atom in nine of ten, but about one magnetic run in fifty ended in another state."}, "notes": ["A learned potential took the relaxation's first steps, and DFT finished it. No distortion of lower symmetry was looked for, except any that an order of spins or orbitals brings, so the crystal may be unstable against one.", "The hull is built from a list of measured and predicted phases of these elements, in the same method. Most of those were relaxed by a learned potential and then loosely by DFT, which in a few left the potential's cell as it was.", "In our tests the cohesive energies of 22 transition metals missed by 0.4 eV per atom on average, and a compound carries its elements' errors in proportion.", "The states at the Fermi level are averaged over about 0.1 eV.", "A label such as Sr1 counts that element's sites, in the structure's order.", "Our list of phases has no other structure of this formula, so none was compared.", "The relaxed crystal is itself among the listed phases, one from the Materials Project.", "Without a U, r²SCAN can turn an insulating oxide or halide with moments into a metal.", "r²SCAN can give a metal moments that are too large, or that the real one lacks, and can choose the wrong order."], "values": {"formation_energy_eV_per_atom": -2.256, "energy_above_hull_meV_per_atom": 5, "cohesive_energy_eV_per_atom": 5.12, "band_gap_eV": 0.0, "states_at_fermi_level_per_eV_per_atom": 0.12, "unenhanced_sommerfeld_coefficient_mJ_per_K2_per_mol_of_atoms": 0.28, "density_g_per_cm3": 5.48, "volume_Å3_per_atom": 12.8, "magnetic_order": "antiferromagnetic", "kind_of_order_is_decided_in_this_method": true, "net_moment_μB_per_formula_unit": 0.0, "dimensions_of_bonding": 3, "is_polar": true, "nearest_neighbours_Å": {"Ga–O": 1.84, "Cu–O": 1.9, "Y–O": 2.37, "Ca–O": 2.41, "Sr–O": 2.45}, "neighbours": {"Sr1 and Sr2": "9 O at 2.45 to 3.05 Å", "Ca": "8 O at 2.41 to 2.47 Å [CaO₈ cube]", "Y": "8 O at 2.37 to 2.41 Å [YO₈ cube]", "Cu1 and Cu2": "5 O (4 at 1.90 to 1.92 and 1 at 2.38 to 2.39 Å) [CuO₅ square pyramid]", "Ga": "4 O (2 at 1.84 and 2 at 1.89 Å) [GaO₄, with angles of 102, 103, 108 and 137°]", "O1, O2, O3 and O4": "2 Cu at 1.90 to 1.92 Å (167 to 170° apart), 1 Y at 2.37 to 2.41 Å, 1 Ca at 2.41 to 2.47 Å and 2 Sr at 2.72 to 2.77 Å", "O5 and O6": "1 Ga at 1.84 Å, 1 Cu at 2.38 to 2.39 Å and 4 Sr at 2.51 to 3.05 Å", "O7": "2 Ga at 1.89 Å (122° apart) and 2 Sr at 2.45 and 2.46 Å"}, "shortest_distances_of_other_pairs_Å": {"Ca–Cu": 3.15, "Y–Cu": 3.15, "Sr–Cu": 3.18, "Ga–Ga": 3.3, "Sr–Ga": 3.31, "Cu–Cu": 3.36, "Sr–Ca": 3.45, "Sr–Y": 3.49, "Sr–Sr": 3.7, "Ca–Y": 3.8}, "lowest_mixture_of_other_formulas": [{"formula": "Sr3Ga4O9", "space_group": "P-1", "share_of_atoms": 0.308, "formation_energy_eV_per_atom": -2.548, "structure_is_from": "the Materials Project"}, {"formula": "YCu2O4", "space_group": "C2/c", "share_of_atoms": 0.269, "formation_energy_eV_per_atom": -1.91, "structure_is_from": "the Materials Project"}, {"formula": "Sr2CuO3", "space_group": "Immm", "share_of_atoms": 0.231, "formation_energy_eV_per_atom": -2.317, "structure_is_from": "the Materials Project"}, {"formula": "Ca2CuO3", "space_group": "Immm", "share_of_atoms": 0.115, "formation_energy_eV_per_atom": -2.418, "structure_is_from": "the Materials Project"}, {"formula": "SrCuO2", "space_group": "Cmcm", "share_of_atoms": 0.077, "formation_energy_eV_per_atom": -1.941, "structure_is_from": "the Materials Project"}], "energy_above_that_mixture_meV_per_atom": 5}, "structure": {"cell": {"a": 23.675, "b": 5.33, "c": 5.417, "beta": 103.24}, "sites": [["Sr", "4c", 0.1496, 0, 0.1378], ["Sr", "4c", 0.1514, 0.4999, 0.6653], ["Ca", "2a", 0, 0.0015, 0], ["Y", "2b", 0, 0.5015, 0.5], ["Cu", "4c", 0.0729, 0.0019, 0.5731], ["Cu", "4c", 0.0728, 0.502, 0.0739], ["Ga", "4c", 0.2499, 0.4565, 0.3202], ["O", "4c", 0.0635, 0.2546, 0.8113], ["O", "4c", 0.0635, 0.7465, 0.8082], ["O", "4c", 0.0661, 0.2569, 0.322], ["O", "4c", 0.0661, 0.7481, 0.3209], ["O", "4c", 0.1762, 0.0194, 0.7164], ["O", "4c", 0.1758, 0.5221, 0.1399], ["O", "4c", 0.2492, 0.1037, 0.3621]], "relaxed_in": "r²SCAN", "before_relaxation": {"source": "a calculated one from the Materials Project", "space_group": "C2", "cell": {"a": 23.875, "b": 5.395, "c": 5.502, "beta": 103.26}, "sites": [["Sr", "4c", 0.1503, 0, 0.1359], ["Sr", "4c", 0.1513, 0.4997, 0.6657], ["Ca", "2a", 0, 0.0021, 0], ["Y", "2b", 0, 0.502, 0.5], ["Cu", "4c", 0.0734, 0.0022, 0.5726], ["Cu", "4c", 0.0733, 0.5022, 0.0736], ["Ga", "4c", 0.25, 0.4564, 0.3184], ["O", "4c", 0.0629, 0.2558, 0.8087], ["O", "4c", 0.0629, 0.7471, 0.8073], ["O", "4c", 0.0669, 0.2571, 0.3223], ["O", "4c", 0.0669, 0.7468, 0.3226], ["O", "4c", 0.1762, 0.018, 0.7203], ["O", "4c", 0.1762, 0.5187, 0.1333], ["O", "4c", 0.2495, 0.1038, 0.3651]]}}, "notes_on_the_results": {"notes": ["Through its 9 O, Sr1 shares faces with 4 Sr, 1 Ca and 4 Cu, edges with 2 Ga, and corners with 5 Sr, 4 Y and 2 Ga. Through its 9 O, Sr2 shares faces with 4 Sr, 1 Y and 4 Cu, edges with 2 Ga, and corners with 5 Sr, 4 Ca and 2 Ga. Through its 8 O, Ca shares faces with 2 Sr, edges with 4 Y and 8 Cu, and corners with 8 Sr. Through its 8 O, Y shares faces with 2 Sr, edges with 4 Ca and 8 Cu, and corners with 8 Sr. Through its 5 O, each Cu shares faces with 4 Sr, edges with 2 Ca and 2 Y, and corners with 4 Cu (Cu–O–Cu 167 to 170°) and 1 Ga. Through its 4 O, Ga shares edges with 4 Sr, and corners with 4 Sr, 2 Cu and 2 Ga (Ga–O–Ga 122°).", "The formation energy is relative to fcc Sr (ferromagnetic in r²SCAN, unlike the real metal; the moments lower that metal by about 8 meV per Sr atom), fcc Ca, hcp Y (ferromagnetic in r²SCAN, unlike the real metal; the moments lower that metal by about 40 meV per Y atom), fcc Cu, α-Ga and O₂ molecules."]}, "run_times": {"relaxation_and_ground_state": ["The learned potential PET-MAD, first guess at the structure, which DFT may not use (26 atoms): 11 s on 4 vCPUs (Intel Xeon).", "r²SCAN single point (26 atoms, 25 k-points, spin-polarised): 56 s on 4 vCPUs (AMD EPYC).", "r²SCAN single point, 22 runs: from 21 s (26 atoms, 100 k-points, light settings) to 4.7 min (52 atoms, 160 k-points, spin-polarised) on 16 vCPUs (AMD EPYC), summing to 41 min.", "r²SCAN relaxation, 2 runs (spin-polarised): 2.1 min (26 atoms, 128 k-points, 6 steps) and 4.6 min (52 atoms, 80 k-points, 5 steps) on 16 vCPUs (AMD EPYC).", "r²SCAN single point, 3 runs (52 atoms, 60 k-points, spin-polarised, light settings): 4.8 to 6.3 min each on 16 vCPUs (AMD EPYC), summing to 17 min.", "r²SCAN single point (52 atoms, 60 k-points, spin-polarised, light settings): 12 min on 32 vCPUs (AMD EPYC).", "r²SCAN single point with band energies (26 atoms, 320 k-points, bands at 394 k-points, spin-polarised): 6.5 min on 16 vCPUs (AMD EPYC).", "Together these used 25 vCPU-hours."]}}